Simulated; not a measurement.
{"formula": "CsNiF3", "space_group": "P6_3/mmc", "property": "lattice thermal conductivity", "of": {"temperature_K": 300}, "method": {"name": "the phonons' Boltzmann equation with three-phonon, four-phonon and isotope scattering but none by spins, and wave-like tunnelling between branches, on forces from r²SCAN+U", "program": "The DFT code, phono3py 4.13 and FourPhonon 1.3, with our own scripts for the force constants", "known_error": "In our test of r²SCAN near 300 K on 7 crystals with such strongly damped phonons, it was typically a factor of 1.4 from the measured value, and mostly too low. None of those was a metal or a magnet, or held hydrogen."}, "notes": ["The crystal is taken as perfectly ordered, and any mixing of its elements on one kind of site, as in a solid solution, would usually lower the conductivity, and greatly if their masses differ widely.", "The conductivity is a mean over directions, for the perfect lattice as it is at 0 K, whether or not that survives to this temperature.", "The force constants were fitted to the forces in 68 randomly displaced supercells, with Born charges found by perturbation theory with PBEsol+U, on the crystal as relaxed in that, with a U of 6.2 eV on Ni.", "The forces are those of the ferromagnetic state that was calculated, at 0 K. Heat that the spins carry is left out, and so is their scattering of phonons. That scattering would lower the lattice's part, above all where the spins are disordered. In our test at 300 K, MnF₂, MnO and MnTe, and NiO and Fe₂O₃ with a U, came out at 0.7 to 1.4 times their measured conductivities, but Cr₂O₃ at 3.4 times.", "The strongest bonds set the cubic forces' share, which says little of a loosely held atom.", "The carriers' medians are weighted by the heat that each mode carries, and that of the free path needn't be the product of the other two. These medians follow whichever modes still carry the heat, so more scattering can raise them.", "The carriers' speed along a direction is only its part that way, and the figures that name no direction are of the mean.", "Branches are counted from the lowest at each wavevector.", "The phonons' mesh has 891 wavevectors, and a listed mode's share of the heat is that of all its equivalent wavevectors together. The modes nearest Γ also stand for the longer waves that the mesh misses, so their shares, and those of the lowest frequencies, depend on the mesh. The four-phonon rates are sampled at random, so the lifetime and share of a mode that is scattered mostly that way can be far off.", "Tunnelling between branches is in the conductivity, and is left out of the shares of the heat and of the medians.", "The heat capacity and the diffusivity too are the vibrations' alone.", "Wavevectors q are in the reciprocal axes of the conventional cell.", "The remaining notes are on the crystal's structure and ground state.", "In our tests on five chlorides and bromides, the gap in r²SCAN with a U was up to 1.5 eV too narrow. We have tested no fluoride, whose gap may be several eV too narrow.", "r²SCAN+U can choose the wrong magnetic order, or give one to a crystal that really has none."], "caution": "Some of these results are doubtful; see the notes after them.", "values": {"conductivity_W_per_m_K": 4.2, "conductivity_by_axis_W_per_m_K": {"a": 0.91, "b": 0.91, "c": 11}, "isotopically_pure_conductivity_W_per_m_K": 4.4, "conductivity_in_100_nm_grains_W_per_m_K": 3.7, "conductivity_by_axis_within_one_100_nm_grain_W_per_m_K": {"a": 0.76, "b": 0.76, "c": 9.5}, "frequency_below_which_heat_is_carried_in_100_nm_grains_cm-1": {"50%": 143, "90%": 269}, "percent_of_heat_by_the_lowest_three_branches_in_100_nm_grains": 11, "lattice_thermal_diffusivity_mm2_per_s": 2.0, "isochoric_heat_capacity_MJ_per_m3_K": 2.09, "heat_carriers": {"median_free_path_nm": 15, "median_speed_km_per_s": 4.6, "median_lifetime_ps": 3.4, "percent_of_heat_capacity_that_carries_half_the_heat": 3.0}, "heat_carriers_along_the_best_direction": {"median_speed_km_per_s": 4.7, "median_lifetime_ps": 3.4, "percent_of_heat_capacity_that_carries_half_the_heat": 2.6}, "heat_carriers_along_the_worst_direction": {"median_speed_km_per_s": 1.3, "median_lifetime_ps": 3.8, "percent_of_heat_capacity_that_carries_half_the_heat": 0.52}, "frequency_below_which_heat_is_carried_cm-1": {"50%": 143, "90%": 251}, "percent_of_heat_by_frequency_cm-1": {"0 to 50": 17, "50 to 100": 9, "100 to 150": 32, "150 to 200": 11, "200 to 250": 17, "250 to 300": 7, "300 to 350": 1, "over 350": 5}, "percent_of_heat_by_branch": {"1": 3, "2": 4, "3": 6, "4": 5, "5": 3, "6": 2, "7 to 30": 77}, "modes_that_carry_the_most_heat": [{"branch": 9, "at": "q = (1/3, 1/9, 3/11)", "equivalent_wavevectors": 24, "frequency_cm-1": 110, "speed_km_per_s": 5.7, "lifetime_ps": 4.2, "percent_of_heat": 2.2}, {"branch": 9, "at": "q = (1/3, 2/9, 3/11)", "equivalent_wavevectors": 24, "frequency_cm-1": 110, "speed_km_per_s": 5.7, "lifetime_ps": 3.9, "percent_of_heat": 2.1}, {"branch": 12, "at": "q = (1/3, 2/9, 4/11)", "equivalent_wavevectors": 24, "frequency_cm-1": 142, "speed_km_per_s": 5.5, "lifetime_ps": 3.7, "percent_of_heat": 1.9}, {"branch": 12, "at": "q = (1/3, 1/9, 4/11)", "equivalent_wavevectors": 24, "frequency_cm-1": 143, "speed_km_per_s": 5.5, "lifetime_ps": 3.6, "percent_of_heat": 1.9}, {"branch": 9, "at": "q = (2/9, 1/9, 3/11)", "equivalent_wavevectors": 24, "frequency_cm-1": 112, "speed_km_per_s": 5.5, "lifetime_ps": 3.6, "percent_of_heat": 1.9}, {"branch": 12, "at": "q = (2/9, 1/9, 4/11)", "equivalent_wavevectors": 24, "frequency_cm-1": 144, "speed_km_per_s": 5.4, "lifetime_ps": 3.5, "percent_of_heat": 1.8}, {"branch": 13, "at": "q = (2/9, 1/9, 5/11)", "equivalent_wavevectors": 24, "frequency_cm-1": 175, "speed_km_per_s": 5.1, "lifetime_ps": 3.8, "percent_of_heat": 1.6}, {"branch": 3, "at": "q = (1/9, 0, 0)", "equivalent_wavevectors": 6, "frequency_cm-1": 21, "speed_km_per_s": 3.1, "lifetime_ps": 23, "percent_of_heat": 1.6}], "heat_capacity_weighted_anharmonic_linewidth_percent_of_frequency": 4.6, "that_linewidth_without_four_phonon_scattering_percent": 2.6, "cubic_forces_at_classical_thermal_displacements_percent_of_harmonic": 26, "four_phonon_percent_of_heat_carrying_phonons_scattering": 25, "tunnelling_percent_of_conductivity": 4}, "structure": {"cell": {"a": 6.24, "c": 5.216}, "sites": [["Cs", "2c", "1/3", "2/3", 0.25], ["Ni", "2a", 0, 0, 0], ["F", "6h", 0.8578, 0.7156, 0.25]], "relaxed_in": "r²SCAN+U (U = 2.4 eV on Ni)", "starting_structure": "a calculated one from the Materials Project"}, "ground_state": {"method": "r²SCAN+U", "program": "dft", "energy_above_hull_meV_per_atom": 8, "magnetic_order": "ferromagnetic", "kind_of_order_is_decided_in_this_method": false}, "notes_on_the_results": {"notes": ["The conductivity would be 41% higher without four-phonon scattering, and unchanged in the relaxation-time approximation.", "Our own correction for the longest sound waves, which phono3py's mesh samples poorly, gives 2% of the conductivity.", "The grains' walls are taken to scatter every phonon. The conductivity in grains includes 0.15 W/(m K) of tunnelling, which was calculated again with the walls' scattering added to the modes' widths. The values by axis within one grain include tunnelling.", "Tunnelling isn't calculated again for the mean values without four-phonon scattering and with one isotope of each element, but is held at 0.15 W/(m K).", "By the fitted force constants, the lowest optical mode at Γ is 35 cm⁻¹, moving the atoms mostly along c, with 47% of its kinetic energy on Cs, 27% on Ni and 26% on F; and the lowest mode of the waves that double the cell, at M, is 24 cm⁻¹, moving the atoms mostly along c, with 47% of its kinetic energy on Ni and 45% on F. Under 40 cm⁻¹ the fit can be off by tens of cm⁻¹, and can hide a weak instability. A mode can be low because its atoms are heavy, so these shares needn't show which atom is held most loosely.", "At 300 K its phonons are strongly damped. Heat then also shifts their frequencies, which is left out, and can change the value by a third or more.", "A separate calculation of its harmonic spectrum, by frozen waves, found no imaginary mode at its own wavevectors.", "The remaining notes are on the crystal's structure and ground state.", "The crystal lies 8 meV per atom above another structure of this formula, one from the Materials Project in space group R-3m.", "The magnetic order is undecided, since the lowest states are too close to rank with confidence."]}, "run_times": {"this_property": ["Drawing of randomly displaced supercells: 1 s on 4 vCPUs (Intel Xeon).", "r²SCAN+U single point, 40 runs (spin-polarised): from 9 s (50 atoms, 4 k-points) to 25 s (50 atoms, 9 k-points) on 16 vCPUs (AMD EPYC), summing to 9.8 min.", "r²SCAN+U single point, 32 runs (spin-polarised): from 19 s (30 atoms, 4 k-points) to 36 s (40 atoms, 4 k-points) on 4 vCPUs, summing to 14 min.", "PBEsol+U single point, 2 runs (10 atoms, spin-polarised): 7 s (80 k-points) and 15 s (252 k-points) on 4 vCPUs (Intel Xeon).", "PBEsol+U relaxation (10 atoms, 80 k-points, spin-polarised, 6 steps): 17 s on 4 vCPUs (Intel Xeon).", "PBEsol+U single point with band energies, 2 runs (10 atoms, 252 k-points, spin-polarised): 20 s (bands at 60 k-points) and 21 s (bands at 18 k-points) on 4 vCPUs.", "PBEsol+U DFPT permittivity and Born charges with their ground state (10 atoms, 80 k-points, further k-points of its own for the field's response, spin-polarised): 11 s on 16 vCPUs (AMD EPYC).", "phono3py and FourPhonon, phonon Boltzmann transport with three-phonon scattering and randomly sampled four-phonon processes, after a fit of force constants to given forces (10 atoms, 891 three-phonon q-points): 2.9 min on 16 vCPUs (AMD EPYC).", "Together these used 4.5 vCPU-hours."]}}